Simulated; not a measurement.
{"formula": "ScCu2Zn9", "space_group": "P6/mmm", "property": "optical response and colour of a metal", "method": {"name": "r²SCAN", "program": "dft", "known_error": "In our tests on 21 metals, its reflectance near 633 nm missed the measured one by 4 percentage points in the median, but by 19 to 28 in copper, TiN and AuAl₂, and in an earlier test by 38 in VN."}, "notes": ["The spectrum is that of independent particles, without local fields or spin–orbit coupling. The free electrons' damping isn't calculated, but taken as 0.1 eV. The transitions between bands are smeared by 0.1 eV, and their lifetimes, which would smooth peaks and dips, are left out.", "A reflectance is a flat surface's at normal incidence, and the colour is that of its mirror reflection in daylight. They and ε are means over polarisations. The film is free-standing and has that mean ε, and the sunlight is AM1.5G. The sphere is far smaller than the wavelength, and a value for a range is a mean over photon energy. The dip is the lowest clear local minimum from 390 to 750 nm, and its place is only rough.", "These are the figures of the magnetic order that is given, and can change much with that order. The plasma energy and colour can be far off if the moments are false.", "The lowest plasmon is taken as the first energy at which ε₁ rises through zero with an ε₂ under 2, or under 5 if that zero is sharp. The strongest peak of energy loss can lie far higher. Over 8 eV ε₁ often grazes zero, so the plasmon can be many eV wide, and another zero could have counted. Its energy hasn't been tested against measurement."], "caution": "The crystal's structure or ground state is in some doubt; see the notes after the results.", "values": {"unscreened_plasma_energy_of_free_electrons_eV": 5.71, "least_unscreened_plasma_energy_over_polarisations_eV": 5.14, "polarisation_of_plasmon_and_onset": "along c", "lowest_plasmon_eV": 12.21, "interband_onset_eV": null, "reflectance_percent": {"450 nm": 64, "550 nm": 67, "633 nm": 68, "650 nm": 68}, "permittivity_at_633_nm": {"ε1": -12, "ε2": 31}, "dip_in_reflectance": {"wavelength_nm": 460, "reflectance_percent": 64}, "interband_ε2": {"0.5 eV": 100, "0.75 eV": 65, "1 eV": 47, "1.25 eV": 34, "1.5 eV": 36, "2 eV": 29, "3 eV": 19, "5 eV": 5.0}, "plasmonic_quality_−ε1/ε2_at_633_nm": 0.4, "colour_CIELAB": {"L*": 85, "a*": 1, "b*": 2, "C*": 2}, "sunlight_absorbed_by_an_opaque_piece_percent": 30, "daylight_through_a_10_nm_film_percent": 16, "width_of_hyperbolic_range_eV": 0.0, "absorption_of_a_small_sphere_in_water_um2_per_um3": {"400 to 700 nm": 10, "700 to 1350 nm": 3.5}, "mean_interband_ε2_from_800_to_2500_nm": 53}, "structure": {"cell": {"a": 8.355, "c": 2.849}, "sites": [["Sc", "1a", 0, 0, 0], ["Cu", "2c", "1/3", "2/3", 0], ["Zn", "3f", 0.5, 0, 0], ["Zn", "6m", 0.1818, 0.3636, 0.5]], "relaxed_in": "r²SCAN", "starting_structure": "a calculated one from the Alexandria database"}, "ground_state": {"method": "r²SCAN", "program": "dft", "energy_above_hull_meV_per_atom": 60, "magnetic_order": "ferromagnetic"}, "notes_on_the_results": {"notes": ["The free electrons' plasma energy is 5.71 eV (5.1 across c and 6.7 along c). The plasmon is given for light polarised along c, where the crystal conducts best. With the transitions between bands, the lowest plasmon lies at 12.21 eV, where that polarisation's ε₁ rises through zero and ε₂, with the free electrons' part, is 0.81.", "Up to 8 eV, the mean ε₂ of the transitions between bands has a local peak of 101 at 0.5 eV. For light polarised along c, the ε₂ of the transitions between bands is already over 1 at 0.3 eV, the lowest energy that is looked at, so no onset is given. A clear window, in which it stays under 1 just above the plasmon, is looked for only where the plasmon lies under 5 eV.", "At 633 nm, depending on the polarisation, it reflects 66% across c and 72% along c, a contrast of 6 points.", "The absorption of a small sphere of it in water has no strong, clear peak between 0.5 and 5 eV, but rises to 82 μm² per μm³ by 5 eV. The sphere's plasmon needs ε₁ near −3.5 and a small ε₂.", "The remaining notes are on the crystal's structure and ground state.", "Another structure of this formula, one from Alexandria in space group I4_1/amd, lies 57 meV per atom below the crystal.", "DFT often gives a metal weak moments that the real one lacks, so this one's may not be real."]}, "run_times": {"this_property": ["r²SCAN single point with independent-particle optics (12 atoms, 612 k-points, 140 bands, k·p interpolation between the k-points, spin-polarised): 40 s on 16 vCPUs (AMD EPYC)."]}}